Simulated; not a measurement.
{"material": "amorphous Si₀.₆La₀.₄O₁.₈ on GaN", "family": "amorphous insulators on GaN and silicon carbide", "design": {"channel": "GaN", "host": "Si", "guest": "La", "share": 0.4, "nitrogen": 0}, "what": "band alignment of amorphous Si₀.₆La₀.₄O₁.₈ on GaN(0001)", "method": "The line-up is the mean of 10 stacks in r²SCAN, and the insulator's edges are the median of 6 vibrating cells in dielectric-dependent PBE0. All were quenched with the learned potential PET-MAD. The channel's edges are HSE06's, with spin–orbit coupling. The code is our DFT code, but for the channel's lattice and spin–orbit shift and the permittivity, which are VASP's. The interfaces are abrupt, with no interlayer. A stack has a gap if r²SCAN gives it over 0.3 eV at its one k-point. The others are averaged in, and the barriers are unsound if they are the majority. The optical permittivity is from r²SCAN in VASP.", "check_against_measurements": {"summary": "Barriers for holes were compared with 18 photoemission values from three groups, mostly of simple oxides on GaN. A change of insulator within one group's values was 0.63 eV off, against 1.03 eV for predicting no change, but among the metal oxides alone it was hardly better than predicting no change. Barriers for electrons failed the same check (1.6 eV off, no better than no change), and oxynitrides, the interface's own dipole and the other properties are unchecked.", "properties": {"barrier for holes": {"bar": "missed, with an error in a change of 0.63 eV, where 0.5 was allowed and predicting no change gives 1.03", "least_change_taken_as_resolved": "0.65 eV"}}, "failed": {"barrier for electrons": "an error in a change of 1.63 eV, against a bar of 0.50 and 1.60 for predicting no change"}}, "known_limit": "Against 12 measured cases on GaN and SiC, ten of this method's conduction edges were within about 0.8 eV, as often high as low. MgO's was about 3 eV too low, and that of an oxide of Al and Ti 1.5 eV too high. So a change in the barrier for electrons between insulators was no better than predicting none.", "caveats": ["By our own rule, a cell is partly crystallised if its cations' strongest Bragg peak is over half a perfect crystal's. Glassy ones have 0.15 to 0.4 of it, and some lie between.", "The hybrid's gaps of these glasses can miss those of real films by about 2 eV either way. Silica's is 9.9 eV against a measured 8.9 (Afanas'ev and Stesmans, 2000), and MgO's barriers on GaN are 2.3 eV for holes and 0.1 for electrons, against a measured 1.2 and 2.8 (Supardan and colleagues, 2019)."], "against_photoemission": "This very pair wasn't compared. In the check's SiO₂ on GaN, the barrier for holes is within 0.1 eV of the median of 2 series of measurements (whose values span 1.2 eV). This design may miss by another amount.", "percent_of_stacks_with_a_gap": 100.0, "channel_gap_ev": 3.154, "values": {"electron_barrier_ev": 3.129, "hole_barrier_ev": 1.071, "insulator_gap_ev": 7.354, "density_g_cm3": 4.076, "optical_permittivity": 2.962}, "standard_errors_of_sampling": {"electron_barrier_ev": 0.126, "hole_barrier_ev": 0.126, "insulator_gap_ev": 0.047, "density_g_cm3": 0.04, "optical_permittivity": 0.028}, "partly_crystallised_but_counted_with_the_rest": {"stacks": "0 of 10", "cells_of_the_glass": "0 of 6"}, "definitions": "The barrier for holes is the channel's valence edge less the insulator's, and that for electrons is the insulator's conduction edge less the channel's. By our own rule, the glass's valence edge passes over one filled level for every 20 anions, which in oxides usually puts it 0.2 to 0.7 eV under the highest, and with nitrogen can put it further. Its conduction edge passes over up to as many empty levels that are spread over fewer than ten atoms.", "run_times": ["r²SCAN and HSE06 on the channel's crystal in our DFT code (4 atoms): 11 s on 16 vCPUs (Intel Xeon).", "melt, quench and vibrations of the glass with PET-MAD, 6 runs (112 atoms): 1,949 to 2,708 s each on 4 vCPUs (AMD EPYC).", "r²SCAN relaxation of the glass in our DFT code, 6 runs (112 atoms): 209 to 543 s each on 16 vCPUs (AMD EPYC).", "levels of the glass in our DFT code, once with HSE06 and twice with dielectric-dependent PBE0, 6 runs (112 atoms): 307 to 638 s each on 16 vCPUs (AMD EPYC).", "melt and quench of the insulator on the channel with PET-MAD, 10 runs (289 atoms): 918 to 1,954 s each on 16 vCPUs (AMD EPYC, Intel Xeon).", "r²SCAN relaxation of the stack in our DFT code, 10 runs (379 atoms): 397 to 1,774 s each on 16 vCPUs (AMD EPYC, Intel Xeon)."]}